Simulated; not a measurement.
{"formula": "Ca4RhP", "space_group": "P4/mmm", "property": "orbital make-up of the electronic states", "method": {"name": "r²SCAN, with Löwdin's projections of the states", "program": "our DFT code", "known_error": "In our tests on 61 crystals, our DFT code and VASP agreed within 0.05 eV on a centre and 1 point on a share nine times in ten, but another choice of orbitals often changes a share by 10 to 60% of itself, and typically moves a centre by 0.1 eV, or by 0.3 for an early metal's d and 0.7 for a metal's p."}, "notes": ["Our DFT code projects the states on free atoms' orbitals, made orthogonal by Löwdin's method, and our own script averages over energy, so counts and shares are approximate.", "A shell's centre is the mean energy of the middle 80% of its filled states, over all its element's atoms, and its marks are the means around their 10% and 90% points. Its count includes its share of the bonds, so a formally empty shell has one too.", "Energies are from the Fermi level, and states are counted down to −12 eV, or −17 for P 3p. A shell may have gaps between its marks, so its centre is a mean and needn't be a level. Weight in a distant band can pull a mark far out, and the centre too.", "Densities of states are of both spins, and are converged to about 5%, except beside narrow peaks and in dips. Those at the Fermi level are averaged over about 0.1 eV, so beside a steep edge they take in its tail.", "The rest of the states lies in shells that aren't named, such as most elements' outer s, or in no orbital, as between the atoms. Most metals' empty p shells aren't projected on, so their neighbours' counts and shares take in part of that weight.", "The empty d shell of Ca is projected on for the shares, and not for the counts.", "The d shell of Ca is wide enough to take in part of the neighbours' states, so its weight at the Fermi level can be too high."], "caution": "The crystal's structure or ground state is in some doubt; see the notes after the results.", "structure": {"cell": {"a": 4.848, "c": 6.959}, "sites": [["Ca", "4i", 0, 0.5, 0.2442], ["Rh", "1a", 0, 0, 0], ["P", "1d", 0.5, 0.5, 0.5]], "relaxed_in": "r²SCAN", "starting_structure": "a calculated one from the Open Quantum Materials Database"}, "values": {"filled_shells": {"Rh 4d": {"electrons_per_atom": 9.1, "centre_eV": -1.86, "lower_mark_eV": -2.1, "upper_mark_eV": -1.7}, "P 3p": {"electrons_per_atom": 5.0, "centre_eV": -2.82, "lower_mark_eV": -3.6, "upper_mark_eV": -2.0}}, "states_at_the_fermi_level_per_eV_per_atom": 0.63, "mean_states_per_eV_per_atom_in_ranges_from_the_fermi_level": {"−1.5 to 0 eV": 0.22, "−0.3 to 0 eV": 0.56, "0 to 0.3 eV": 0.64, "0 to 1.5 eV": 0.59}, "shares_at_the_fermi_level_percent": {"Ca 3d": 52, "P 3p": 7, "Rh 4d": 6, "the rest": 36}, "states_at_the_fermi_level_per_eV_per_atom_of_its_element": {"Ca 3d": 0.49, "Rh 4d": 0.21, "P 3p": 0.25}}, "ground_state": {"method": "r²SCAN", "program": "our DFT code", "energy_above_hull_meV_per_atom": 81, "magnetic_order": "ferromagnetic", "kind_of_order_is_decided_in_this_method": false}, "notes_on_the_results": {"notes": ["Within 1.5 eV of the Fermi level the density of states, per eV and atom and averaged over about 0.1 eV, is highest (0.88) at +1.35 eV. Within 1.5 eV of the Fermi level it is lowest (0.007) at −1.40 eV.", "The remaining notes are on the crystal's structure and ground state.", "The magnetic order is undecided, since no order with opposed spins was tried. DFT often gives a metal weak moments that the real one lacks, so this one's may not be real."]}, "run_times": {"this_property": ["Our DFT code, r²SCAN single point with density of states, 4 runs (6 atoms, 1,960-point k-mesh for the density of states, spin-polarised): from 23 s (320 k-points) to 42 s (968 k-points) on 16 vCPUs, summing to 2.0 min.", "Of these, the runs added for the analysis of the shells (methods run: r²SCAN) used 18 vCPU-minutes.", "Of these, the runs added for the analysis of the Fermi level (methods run: r²SCAN) used 14 vCPU-minutes.", "A calculation may also rest on runs that weren't added for it."]}}